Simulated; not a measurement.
{"formula": "CaPd2Si2", "space_group": "I4/mmm", "property": "surface energy and work function", "of": {"face": "(0 0 1)", "terminations": ["Ca, with Si at 1.20 Å beneath it as cut", "Si, with 2 Pd at 1.28 Å beneath it as cut"]}, "method": {"name": "r²SCAN on a slab", "program": "dft", "known_error": "In our r²SCAN tests, work functions were 0.2 eV too low on average and up to 0.7 (37 faces of 16 crystals), and five elements' mean surface energies within 21% of measurement; compounds' are untested."}, "notes": ["The surface stress is rough: in our test on one face of a metal, it went from 0.8 to 1.9 N/m with the mesh and the thickness.", "The cut breaks 22.8 Ca–Pd (3.24 Å), 22.8 Ca–Si (3.19 Å) and 5.7 Si–Si (2.39 Å) bonds per nm², for the two new faces together.", "The slab's two sides differ, so its energy and stress are their means, and any pair of numbers is in the order of the terminations.", "The slab is bare and stoichiometric. A learned potential (PET-OMat) chose its cut and starting positions, from which r²SCAN relaxed it, with its middle held. A reconstruction may have been missed, and no other thickness was tried."], "values": {"mean_surface_energy_J_per_m2": 1.34, "work_function_eV": [2.49, 4.6], "mean_tensile_surface_stress_averaged_over_directions_N_per_m": -0.1, "outer_atoms_move_out_from_slab_middle_A": [{"Ca": -0.2}, {"Si": -0.21}]}, "structure": {"cell": {"a": 4.189, "c": 9.892}, "sites": [["Ca", "2a", 0, 0, 0], ["Pd", "4d", 0, 0.5, 0.25], ["Si", "4e", 0, 0, 0.3792]], "relaxed_in": "r²SCAN", "starting_structure": "a calculated one from the Materials Project", "slab": {"atoms": 15, "thickness_A": 14.8, "surface_cell": {"a": 4.19, "b": 4.19, "gamma": 90.0}}}, "ground_state": {"method": "r²SCAN", "program": "dft", "energy_above_hull_meV_per_atom": 0, "magnetic_order": "none"}, "notes_on_the_results": {"notes": ["Another cut of this face gives 1.4 J/m²."]}, "run_times": {"this_property": ["The learned potential PET-OMat, first guess at the structure, which DFT may not use (5 atoms): 10 s on 4 vCPUs (AMD EPYC).", "The learned potential PET-OMat, screening and relaxations of candidate slabs, 3 runs (at most 112 atoms): from 31 s (1 face) to 1.9 min (13 faces) on 16 vCPUs (AMD EPYC), summing to 3.0 min.", "r²SCAN relaxation in a fixed cell, 5 runs (cell with vacuum, 4 steps): from 56 s (15 atoms, 81 k-points) to 5.5 min (40 atoms, 35 k-points) on 16 vCPUs, summing to 14 min.", "r²SCAN single point, 6 runs: from 34 s (10 atoms, 1,274 k-points) to 2.9 min (40 atoms, 70 k-points, cell with vacuum) on 16 vCPUs, summing to 7.6 min.", "r²SCAN single point, 4 runs: from 39 s to 70 s (both of those: 5 atoms, 2,366 k-points) on 4 vCPUs (Intel Xeon), summing to 3.6 min.", "Together these used 6.7 vCPU-hours.", "These runs were for 5 cuts of its faces together."]}}